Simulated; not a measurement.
{"formula": "Ta6WRh", "space_group": "I4/mmm", "property": "optical response and colour of a metal", "method": {"name": "r²SCAN", "program": "dft", "known_error": "In our tests on 21 metals, its reflectance near 633 nm missed the measured one by 4 percentage points in the median, but by 19 to 28 in copper, TiN and AuAl₂, and in an earlier test by 38 in VN."}, "notes": ["The spectrum is that of independent particles, without local fields or spin–orbit coupling. The free electrons' damping isn't calculated, but taken as 0.1 eV. The transitions between bands are smeared by 0.1 eV, and their lifetimes, which would smooth peaks and dips, are left out.", "A reflectance is a flat surface's at normal incidence, and the colour is that of its mirror reflection in daylight. They and ε are means over polarisations. The film is free-standing and has that mean ε, and the sunlight is AM1.5G. The sphere is far smaller than the wavelength, and a value for a range is a mean over photon energy.", "The lowest plasmon is taken as the first energy at which ε₁ rises through zero with an ε₂ under 2, or under 5 if that zero is sharp. The strongest peak of energy loss can lie far higher. Over 8 eV ε₁ often grazes zero, so the plasmon can be many eV wide, and another zero could have counted. Its energy hasn't been tested against measurement."], "structure": {"cell": {"a": 4.558, "c": 13.188}, "sites": [["Ta", "4e", 0, 0, 0.2476], ["Ta", "8g", 0, 0.5, 0.1216], ["W", "2a", 0, 0, 0], ["Rh", "2b", 0, 0, 0.5]], "relaxed_in": "r²SCAN", "starting_structure": "a calculated one from the Alexandria database"}, "values": {"unscreened_plasma_energy_of_free_electrons_eV": 5.36, "least_unscreened_plasma_energy_over_polarisations_eV": 4.24, "polarisation_of_plasmon_and_onset": "across c", "lowest_plasmon_eV": 22.69, "interband_onset_eV": null, "reflectance_percent": {"450 nm": 55, "550 nm": 58, "633 nm": 61, "650 nm": 62}, "permittivity_at_633_nm": {"ε1": -4.6, "ε2": 26}, "interband_ε2": {"0.5 eV": 78, "0.75 eV": 50, "1 eV": 47, "1.25 eV": 45, "1.5 eV": 35, "2 eV": 25, "3 eV": 19, "5 eV": 13}, "plasmonic_quality_−ε1/ε2_at_633_nm": 0.18, "colour_CIELAB": {"L*": 81, "a*": 2, "b*": 3, "C*": 4}, "sunlight_absorbed_by_an_opaque_piece_percent": 36, "daylight_through_a_10_nm_film_percent": 19, "width_of_hyperbolic_range_eV": 0.0, "absorption_of_a_small_sphere_in_water_um2_per_um3": {"400 to 700 nm": 12, "700 to 1350 nm": 3.7}, "mean_interband_ε2_from_800_to_2500_nm": 48}, "ground_state": {"method": "r²SCAN", "program": "dft", "energy_above_hull_meV_per_atom": 15, "magnetic_order": "none"}, "notes_on_the_results": {"notes": ["The free electrons' plasma energy is 5.36 eV (5.8 across c and 4.2 along c). The plasmon is given for light polarised across c, where the crystal conducts best. That polarisation's ε₁ first rises through zero at 2.42 eV, but with an ε₂ of 19 that is too damped to count as a plasmon. The lowest zero that is sharp, or has little loss, is the plasmon at 22.69 eV.", "For light polarised across c, the ε₂ of the transitions between bands is already over 1 at 0.3 eV, the lowest energy that is looked at, so no onset is given. A clear window, in which it stays under 1 just above the plasmon, is looked for only where the plasmon lies under 5 eV.", "The absorption of a small sphere of it in water has no strong, clear peak between 0.5 and 5 eV, but rises to 37 μm² per μm³ by 5 eV. The sphere's plasmon needs ε₁ near −3.5 and a small ε₂.", "From 4.36 eV to 4.79 eV, ε₁ is negative for one polarisation and positive for another, and that is the widest of several such stretches. But to count as hyperbolic it has to be larger in size than ε₂ in both, and no such range is 0.05 eV wide. Within that stretch it comes nearest at 4.44 eV, where ε is 0.20 + 13i across c and −0.94 + 12i along c."]}, "run_times": {"this_property": ["r²SCAN single point with independent-particle optics (8 atoms, 512 k-points, 137 bands, k·p interpolation between the k-points): 91 s on 4 vCPUs (AMD EPYC)."]}}